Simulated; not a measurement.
{"formula": "ScInIrO6", "space_group": "P-31c", "property": "lattice thermal conductivity", "of": {"temperature_K": 600}, "method": {"name": "the phonons' Boltzmann equation with three-phonon, four-phonon and isotope scattering but none by spins, and wave-like tunnelling between branches, on forces from r²SCAN", "program": "The DFT code, phono3py 4.13 and FourPhonon 1.3, with our own scripts for the force constants", "known_error": "In our test of r²SCAN near 300 K on 44 crystals that are bonded in three dimensions, it lay typically 13% above single crystals' measured values and 50% above polycrystals', and one in ten was off by a factor of 2. None of those was a metal or a magnet, or held hydrogen."}, "notes": ["The crystal is taken as perfectly ordered, and any mixing of its elements on one kind of site, as in a solid solution, would usually lower the conductivity, and greatly if their masses differ widely.", "The conductivity is a mean over directions, for the perfect lattice as it is at 0 K, whether or not that survives to this temperature.", "The force constants were fitted to the forces in 40 randomly displaced supercells, with Born charges found by perturbation theory with PBEsol+U, on the crystal as relaxed in that, with a U of 2.5 eV on Ir.", "The strongest bonds set the cubic forces' share, which says little of a loosely held atom.", "The carriers' medians are weighted by the heat that each mode carries, and that of the free path needn't be the product of the other two. These medians follow whichever modes still carry the heat, so more scattering can raise them.", "Branches are counted from the lowest at each wavevector.", "The phonons' mesh has 405 wavevectors, and a listed mode's share of the heat is that of all its equivalent wavevectors together. The modes nearest Γ also stand for the longer waves that the mesh misses, so their shares, and those of the lowest frequencies, depend on the mesh.", "Tunnelling between branches is in the conductivity, and is left out of the shares of the heat and of the medians.", "The heat capacity and the diffusivity too are the vibrations' alone.", "Wavevectors q are in the reciprocal axes of the conventional cell.", "The values leave out spin–orbit coupling.", "The remaining notes are on the crystal's structure and ground state.", "The magnetic orders were compared without spin–orbit coupling, which is strong on Ir, and can change which is lowest.", "r²SCAN can choose the wrong magnetic order, or give one to a crystal that really has none."], "caution": "The crystal's structure or ground state is in some doubt; see the notes after the results.", "structure": {"cell": {"a": 5.212, "c": 9.074}, "sites": [["Sc", "2c", "1/3", "2/3", 0.25], ["In", "2b", 0, 0, 0], ["Ir", "2d", "2/3", "1/3", 0.25], ["O", "12i", 0.0226, 0.3613, 0.6321]], "relaxed_in": "r²SCAN", "starting_structure": "a calculated one from the Alexandria database"}, "values": {"conductivity_W_per_m_K": 4.6, "conductivity_by_axis_W_per_m_K": {"a": 4.9, "b": 4.9, "c": 4.0}, "isotopically_pure_conductivity_W_per_m_K": 4.6, "conductivity_in_100_nm_grains_W_per_m_K": 3.3, "conductivity_by_axis_within_one_100_nm_grain_W_per_m_K": {"a": 3.5, "b": 3.5, "c": 3.1}, "frequency_below_which_heat_is_carried_in_100_nm_grains_cm-1": {"50%": 71, "90%": 220}, "percent_of_heat_by_the_lowest_three_branches_in_100_nm_grains": 67, "lattice_thermal_diffusivity_mm2_per_s": 1.4, "isochoric_heat_capacity_MJ_per_m3_K": 3.23, "heat_carriers": {"median_free_path_nm": 27, "median_speed_km_per_s": 2.8, "median_lifetime_ps": 9.6, "percent_of_heat_capacity_that_carries_half_the_heat": 0.66}, "frequency_below_which_heat_is_carried_cm-1": {"50%": 65, "90%": 155}, "percent_of_heat_by_frequency_cm-1": {"0 to 50": 27, "50 to 100": 55, "100 to 150": 8, "150 to 200": 3, "200 to 250": 3, "250 to 300": 1, "over 300": 4}, "percent_of_heat_by_branch": {"1": 24, "2": 22, "3": 29, "4": 4, "5": 5, "6": 1, "7 to 54": 15}, "modes_that_carry_the_most_heat": [{"branch": 3, "at": "q = (1/9, 0, 0)", "equivalent_wavevectors": 6, "frequency_cm-1": 53, "speed_km_per_s": 6.2, "lifetime_ps": 22, "percent_of_heat": 11.0}, {"branch": 3, "at": "q = (1/9, 0, 1/5)", "equivalent_wavevectors": 12, "frequency_cm-1": 66, "speed_km_per_s": 5.6, "lifetime_ps": 9.8, "percent_of_heat": 6.5}, {"branch": 1, "at": "q = (1/9, 0, 1/5)", "equivalent_wavevectors": 12, "frequency_cm-1": 31, "speed_km_per_s": 2.7, "lifetime_ps": 36, "percent_of_heat": 5.8}, {"branch": 2, "at": "q = (1/9, 0, 0)", "equivalent_wavevectors": 6, "frequency_cm-1": 28, "speed_km_per_s": 3.3, "lifetime_ps": 37, "percent_of_heat": 5.2}, {"branch": 3, "at": "q = (0, 0, 1/5)", "equivalent_wavevectors": 2, "frequency_cm-1": 38, "speed_km_per_s": 5.0, "lifetime_ps": 33, "percent_of_heat": 3.3}, {"branch": 2, "at": "q = (1/9, 0, 1/5)", "equivalent_wavevectors": 12, "frequency_cm-1": 36, "speed_km_per_s": 3.2, "lifetime_ps": 14, "percent_of_heat": 3.0}, {"branch": 1, "at": "q = (1/9, 0, 2/5)", "equivalent_wavevectors": 12, "frequency_cm-1": 47, "speed_km_per_s": 2.8, "lifetime_ps": 16, "percent_of_heat": 2.1}, {"branch": 1, "at": "q = (1/9, 0, 0)", "equivalent_wavevectors": 6, "frequency_cm-1": 27, "speed_km_per_s": 3.2, "lifetime_ps": 13, "percent_of_heat": 1.7}], "heat_capacity_weighted_anharmonic_linewidth_percent_of_frequency": 3.1, "cubic_forces_at_classical_thermal_displacements_percent_of_harmonic": 21, "four_phonon_percent_of_heat_carrying_phonons_scattering": 9, "tunnelling_percent_of_conductivity": 10}, "ground_state": {"method": "r²SCAN", "program": "dft", "energy_above_hull_meV_per_atom": 67, "magnetic_order": "antiferromagnetic", "kind_of_order_is_decided_in_this_method": false}, "notes_on_the_results": {"notes": ["The forces are those of the antiferromagnetic state that was calculated, at 0 K. Its spins then have less symmetry than the crystal, so the fit averages the force constants over their domains, and misses the harmonic forces by 1.5%. Heat that the spins carry is left out, and so is their scattering of phonons. That scattering would lower the lattice's part, above all where the spins are disordered. In our test at 300 K, MnF₂, MnO and MnTe, and NiO and Fe₂O₃ with a U, came out at 0.7 to 1.4 times their measured conductivities, but Cr₂O₃ at 3.4 times.", "The conductivity would be 9% higher without four-phonon scattering, and 1% higher in the relaxation-time approximation.", "Our own correction for the longest sound waves, which phono3py's mesh samples poorly, gives 14% of the conductivity.", "The grains' walls are taken to scatter every phonon. The conductivity in grains includes 0.46 W/(m K) of tunnelling, which was calculated again with the walls' scattering added to the modes' widths. The values by axis within one grain include tunnelling.", "Tunnelling isn't calculated again for the mean values without four-phonon scattering and with one isotope of each element, but is held at 0.46 W/(m K).", "By the fitted force constants, the lowest optical mode at Γ is 100 cm⁻¹, moving the atoms mostly perpendicular to c, with 62% of its kinetic energy on Ir, 24% on O and 14% on Sc; and the lowest mode of the waves that double the cell, at A, is 59 cm⁻¹, moving the atoms mostly perpendicular to c, with 46% of its kinetic energy on Ir, 23% on In, 21% on O and 10% on Sc. A mode can be low because its atoms are heavy, so these shares needn't show which atom is held most loosely.", "A separate calculation of its harmonic spectrum, by frozen waves, found no imaginary mode at its own wavevectors.", "The remaining notes are on the crystal's structure and ground state.", "The magnetic order is undecided, since the states that were compared may fill their orbitals differently.", "Without a U, the gap in r²SCAN of a compound with moments on an open d shell can be several times too narrow."]}, "run_times": {"this_property": ["Drawing of randomly displaced supercells: 3 s on 4 vCPUs (AMD EPYC).", "r²SCAN single point, 44 runs (spin-polarised): from 29 s (144 atoms, 4 k-points) to 3.4 min (180 atoms, 2×2×2 k-mesh) on 16 vCPUs, summing to 50 min.", "PBEsol+U single point, 6 runs (36 atoms, 24 k-points, spin-polarised): 17 to 39 s each on 4 vCPUs (AMD EPYC), summing to 2.9 min.", "PBEsol+U single point, 2 runs (36 atoms, spin-polarised): 23 s (96 k-points) and 50 s (90 k-points) on 16 vCPUs.", "PBEsol+U search for the lowest filling of the orbitals (36 atoms, 12 k-points, spin-polarised, light settings): 10 s on 4 vCPUs (AMD EPYC).", "PBEsol+U relaxation (36 atoms, 54 k-points, spin-polarised, 5 steps): 47 s on 16 vCPUs (Intel Xeon).", "PBEsol+U single point with band energies, 2 runs (36 atoms, 90 k-points, spin-polarised): 30 s (bands at 28 k-points) and 48 s (bands at 114 k-points) on 16 vCPUs (AMD EPYC).", "PBEsol+U DFPT permittivity and Born charges with their ground state (36 atoms, 90 k-points, further k-points of its own for the field's response, spin-polarised): 6.1 min on 16 vCPUs (AMD EPYC).", "phono3py and FourPhonon, phonon Boltzmann transport with three-phonon scattering and randomly sampled four-phonon processes, after a fit of force constants to given forces (18 atoms, 405 three-phonon q-points): 3.3 min on 16 vCPUs (AMD EPYC).", "Together these used 17 vCPU-hours."]}}